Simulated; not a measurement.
{"formula": "Bi2GeSe4", "space_group": "R-3m", "property": "point defect", "of": {"defect": "Se vacancy", "site": ["Se", "6c", 0, 0, 0.1307]}, "method": {"name": "DD-RSH-CAM supercell at one k-point, with the atoms held where r²SCAN+rVV10 left them after a search in PBEsol, and corrected for its size", "program": "VASP 6.6.1, with our DFT code for the band gap and the permittivities, and pydefect 0.10.1 for the correction", "known_error": "Seven anion vacancies' levels were 0.2 eV from measured ones on average."}, "notes": ["A shallow level's depth isn't the hybrid's own, since the model takes its mass and permittivity from the study in r²SCAN.", "The remaining notes are on the crystal's structure and ground state.", "The ground state's two gaps alone don't show whether spin–orbit coupling has inverted the bands.", "Without spin–orbit coupling, the gap in r²SCAN+rVV10 of a compound of Pb, Bi or Po can be far wider than the real one, as it is in PbTe and Bi₂Te₃.", "With spin–orbit coupling a gap in r²SCAN+rVV10 is usually too narrow, unless the bands are inverted, so it needn't be nearer the real one than the gap without."], "caution": "Some of these results are doubtful; see the notes after them.", "structure": {"cell": {"a": 4.092, "c": 39.115}, "sites": [["Bi", "6c", 0, 0, 0.4237], ["Ge", "3a", 0, 0, 0], ["Se", "6c", 0, 0, 0.1307], ["Se", "6c", 0, 0, 0.2935]], "relaxed_in": "r²SCAN+rVV10", "starting_structure": "a calculated one from the Alexandria database"}, "values": {"host_band_gap_eV": 0.74, "stable_charges": [2, 1, 0], "further_charges_may_be_stable": true, "transition_levels": [{"charges": "+2/+1", "above_valence_band_eV": 0.74, "below_conduction_band_eV": 0.0, "kind": "shallow donor"}, {"charges": "+1/0", "above_valence_band_eV": 0.74, "below_conduction_band_eV": 0.0, "kind": "shallow donor"}]}, "ground_state": {"method": "r²SCAN+rVV10", "program": "our DFT code", "energy_above_hull_meV_per_atom": 27, "magnetic_order": "none"}, "notes_on_the_results": {"notes": ["Charges from +2 to 0 were calculated, in a supercell of 49 atoms whose images lie 10.8 Å apart. There, at one mean-value k-point, away from Γ, VASP relaxed eight defect structures with PBEsol, and then, with r²SCAN+rVV10, the best at each charge that the defect held. A relaxation stops, often at its first step in the second functional, once it is predicted to gain under 4 meV more in the first or 8 meV in the second, and that gain is counted. One that runs out of steps may have up to 50 meV left. The size correction (after Kumagai and Oba) uses a static permittivity taken as 20 to over 200 by axis. In our DFT code's perturbation theory with r²SCAN a polar vibration is too near zero in frequency to fix the permittivity, and that vibration is taken as real and very soft. Of two sites it is on the one that is lowest at a charge of +2, by 0.29 eV in PBEsol. Its other charges were started only there, and on another site its levels may differ.", "VASP then ran DD-RSH-CAM on three of the defect's structures and on the perfect cell, with the atoms held. Those are the states that were stable in r²SCAN or might become so, and the hybrid hasn't tested any other charge. The valence-band top is the perfect cell's highest level, moved by r²SCAN's step from its k-point to the true top, and the gap of 0.7 eV is DD-RSH-CAM's by our DFT code. These values leave out spin–orbit coupling, which narrows the ground state's gap by 0.46 eV. DD-RSH-CAM's share of exact exchange falls from 100% at short range to 5% at long range, which is the inverse of the crystal's electronic permittivity, and is half way between at 0.4 Å.", "As the Fermi level rises through the gap, the defect's charge goes from +2 to +1, then 0. (+2/+1) is shallow: no deeper state of its electron was found, and a hydrogen-like model with a calculated band mass of 0.2 free-electron masses binds it by under 0.01 eV. (+1/0) is shallow: no deeper state of its electron was found, and a hydrogen-like model with a calculated band mass of 0.2 free-electron masses binds it by under 0.01 eV. No negative state was found to be stable in the gap.", "Counting from the valence-band top, the study from r²SCAN+rVV10's energies, in HSE06's gap of 0.9 eV, has (+2/0) at 0.67 eV. That puts (+2/0) 0.18 eV below HSE06's conduction-band bottom.", "At a charge of +2, its 3 nearest Bi (at first 2.84 Å away) move about 0.15 Å outwards.", "No run was made at a negative charge, since the search stops where PBEsol shows no level of the defect's own for more electrons, so such a state isn't ruled out."]}, "run_times": {"this_property": ["Our DFT code, r²SCAN DFPT permittivity and Born charges with their ground state (7 atoms, 256 k-points, 800-point k-mesh for the density and further k-points of its own for the field's response): 92 s on 16 vCPUs (AMD EPYC).", "Our DFT code, RPA@r²SCAN dielectric matrix at one q-point with its ground state (7 atoms, 4 k-points, 789 empty bands, 150 eV screening cutoff): 9 s on 16 vCPUs (AMD EPYC).", "Our DFT code, DD-RSH-CAM single point (7 atoms, 100 k-points): 47 s on 16 vCPUs (AMD EPYC).", "Our DFT code, DD-RSH-CAM's screened stand-in single point with band energies (7 atoms, 100 k-points, bands at 4 k-points): 95 s on 16 vCPUs (AMD EPYC).", "Our DFT code, r²SCAN single point, 2 runs (7 atoms): 9 s (64 k-points) and 13 s (256 k-points) on 4 vCPUs (AMD EPYC).", "Our DFT code, r²SCAN single point with band energies, 2 runs (7 atoms, 64 k-points): 7 s (bands at 3 k-points) and 14 s (bands at 49 k-points) on 4 vCPUs (AMD EPYC).", "Our DFT code, HSE06 single point with band energies (7 atoms, 100 k-points, bands at 4 k-points): 62 s on 16 vCPUs (AMD EPYC).", "Our DFT code, r²SCAN single point with band energies (7 atoms, 98 k-points, bands at 4 k-points): 7 s on 4 vCPUs (AMD EPYC).", "Our DFT code, r²SCAN DFPT Γ-point phonons, permittivity and Born charges with their ground state (7 atoms, 256 k-points, 800-point k-mesh for the density and further k-points of its own for the field's response): 81 s on 16 vCPUs (AMD EPYC).", "Our DFT code, r²SCAN DFPT Γ-point phonons with their ground state (7 atoms, 968 k-points): 91 s on 16 vCPUs (AMD EPYC).", "pydefect, finite-size charge corrections, 9 runs: 2 to 4 s each on 4 vCPUs (AMD EPYC), summing to 25 s.", "Its runs, timed or not, include those on the perfect crystal, and the semilocal search for the defect's structures."]}}